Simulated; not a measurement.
{"formula": "Nb10Sn7", "space_group": "P-31m", "property": "electric field gradients and quadrupole couplings", "method": {"name": "r²SCAN", "program": "dft", "known_error": "In our tests on 74 crystals, 83 quadrupole couplings of various elements lay typically 10% from the measured ones, and within 25% four times in five, though small ones can be far off."}, "notes": ["The gradients are for atoms at rest. Vzz is the tensor's principal value of largest size. A coupling is the size of eQVzz/h, for the isotope's tabulated quadrupole moment Q (Stone, IAEA, INDC(NDS)-0833, 2021). A site's number counts its element's sites in the structure's order.", "Spin–orbit coupling is left out, which can move the gradients at and beside Sn. In our tests it moved some heavy elements' by next to nothing, and Bi's in Bi₂Se₃ by over half."], "caution": "Some of these results are doubtful; see the notes after them.", "values": {"sites": {"Nb1": {"Vzz_1e21_V_per_m2": -7.71, "asymmetry": 0.0, "Vzz_axis": "along c (towards a neighbouring Nb)", "isotope": "93Nb", "quadrupole_coupling_size_MHz": 59.6, "highest_NQR_line_MHz": 9.94}, "Nb2": {"Vzz_1e21_V_per_m2": -5.51, "asymmetry": 0.0, "Vzz_axis": "along c (towards a neighbouring Nb)", "isotope": "93Nb", "quadrupole_coupling_size_MHz": 42.7, "highest_NQR_line_MHz": 7.11}, "Nb3": {"Vzz_1e21_V_per_m2": 1.26, "asymmetry": 0.12, "Vzz_axis": "at 60° to its shortest bond (to Sn)", "isotope": "93Nb", "quadrupole_coupling_size_MHz": 9.74, "highest_NQR_line_MHz": 1.62}, "Sn1": {"Vzz_1e21_V_per_m2": -8.49, "asymmetry": 0.0}, "Sn2": {"Vzz_1e21_V_per_m2": 10.4, "asymmetry": 0.78}}}, "structure": {"cell": {"a": 8.264, "c": 5.643}, "sites": [["Nb", "2c", "1/3", "2/3", 0], ["Nb", "2d", "1/3", "2/3", 0.5], ["Nb", "6k", 0.2631, 0, 0.29], ["Sn", "1a", 0, 0, 0], ["Sn", "6k", 0.3901, 0, 0.7641]], "relaxed_in": "r²SCAN", "starting_structure": "a guess, made by putting other elements into another crystal's structure, and relaxing or resizing it with learned potentials"}, "ground_state": {"method": "r²SCAN", "program": "dft", "energy_above_hull_meV_per_atom": 70, "magnetic_order": "none"}, "notes_on_the_results": {"notes": ["By Löwdin's projections, Nb1's d orbitals hold 4.48 electrons, and dxy + dx²−y² − (dxz + dyz)/2 − dz² is −0.12, with z along the axis of Vzz; Nb2's d orbitals hold 4.35 electrons, and dxy + dx²−y² − (dxz + dyz)/2 − dz² is −0.10, with z along the axis of Vzz; Nb3's d orbitals hold 4.43 electrons, and dxy + dx²−y² − (dxz + dyz)/2 − dz² is +0.01, with z along the axis of Vzz. These counts move charge from anions to cations, so they compare only between sites with like neighbours, and to about 0.03 electron. A positive imbalance makes Vzz more positive, but uneven p orbitals, which aren't counted, often outweigh it.", "At Sn1 and Sn2, a coarser mesh of k-points may change the gradient by up to a quarter, or by 0.04 × 10²¹ V/m² where it is small."]}, "run_times": {"this_property": ["r²SCAN single point with electric field gradients, 2 runs (17 atoms): 21 s (324 k-points) and 28 s (588 k-points) on 16 vCPUs (Intel Xeon).", "r²SCAN single point (17 atoms, 324 k-points): 28 s on 16 vCPUs (Intel Xeon).", "Together these used 21 vCPU-minutes."]}}